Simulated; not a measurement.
{"formula": "Tl2MnCl2F2", "space_group": "I4/mmm", "property": "electric field gradients and quadrupole couplings", "method": {"name": "r²SCAN+U+rVV10 (U = 1.7 eV on Mn)", "program": "dft", "known_error": "In our tests on 74 crystals, none a known magnet or with a U, 83 quadrupole couplings lay typically 10% from the measured ones, but small ones can be far off, and in four salts with nearly degenerate d orbitals Fe's Mössbauer splittings were mostly 1.6 to 3 times too large."}, "notes": ["The gradients are for atoms at rest. Vzz is the tensor's principal value of largest size. A coupling is the size of eQVzz/h, for the isotope's tabulated quadrupole moment Q (Stone, IAEA, INDC(NDS)-0833, 2021).", "Spin–orbit coupling is left out, which can move the gradients at and beside Tl. In our tests it moved some heavy elements' by next to nothing, and Bi's in Bi₂Se₃ by over half.", "We haven't compared a gradient at Tl with measurement, so the known error doesn't cover it.", "The gradients are those of the magnetic state, whose order, uneven filling of the orbitals or slight distortion can give a site a gradient or an asymmetry that the structure's symmetry forbids. Where it makes a site's atoms differ, the largest is given. An NQR line leaves out the hyperfine field of that order, which would split it.", "The remaining notes are on the crystal's structure and ground state.", "In our tests on five chlorides and bromides, the gap in r²SCAN with a U was up to 1.5 eV too narrow. We have tested no fluoride, whose gap may be several eV too narrow.", "With spin–orbit coupling a gap in r²SCAN+U+rVV10 is usually too narrow, so it needn't be nearer the real one than the gap without.", "r²SCAN+U+rVV10 can choose the wrong magnetic order, or give one to a crystal that really has none."], "values": {"sites": {"Tl": {"Vzz_1e21_V_per_m2": 6.67, "asymmetry": 0.0}, "Mn": {"Vzz_1e21_V_per_m2": 0.047, "asymmetry": 0.06, "isotope": "55Mn", "quadrupole_coupling_size_MHz": 0.378, "highest_NQR_line_MHz": 0.113}, "Cl": {"Vzz_1e21_V_per_m2": 4.07, "asymmetry": 0.0, "Vzz_axis": "along c (towards a neighbouring Mn)", "isotope": "35Cl", "quadrupole_coupling_size_MHz": 8.04, "highest_NQR_line_MHz": 4.02}, "F": {"Vzz_1e21_V_per_m2": 6.62, "asymmetry": 0.12}}}, "structure": {"cell": {"a": 4.37, "c": 15.586}, "sites": [["Tl", "4e", 0, 0, 0.3699], ["Mn", "2a", 0, 0, 0], ["Cl", "4e", 0, 0, 0.1625], ["F", "4c", 0, 0.5, 0]], "relaxed_in": "r²SCAN+U+rVV10 (U = 1.7 eV on Mn)", "starting_structure": "a calculated one from the Alexandria database"}, "ground_state": {"method": "r²SCAN+U+rVV10", "program": "dft", "energy_above_hull_meV_per_atom": 28, "magnetic_order": "antiferromagnetic"}, "notes_on_the_results": {"notes": ["By Löwdin's projections, Cl's p orbital along the axis of Vzz holds 1.81 electrons, and the two across it 1.83 each on average. These counts move charge from anions to cations, so they compare only between sites with like neighbours, and to about 0.03 electron. In our tests an imbalance of under 0.2 electron followed the gradient poorly."]}, "run_times": {"this_property": ["r²SCAN+U+rVV10 single point with electric field gradients (14 atoms, 144 k-points, spin-polarised): 17 s on 16 vCPUs (Intel Xeon).", "r²SCAN+U+rVV10 single point (14 atoms, 144 k-points, spin-polarised): 19 s on 16 vCPUs (Intel Xeon).", "Together these used 9.6 vCPU-minutes."]}}